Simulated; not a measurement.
{"formula": "Ba2PtIn7", "space_group": "P-4m2", "property": "orbital make-up of the electronic states", "method": {"name": "r²SCAN, with Löwdin's projections of the states", "program": "our DFT code", "known_error": "In our tests on 61 crystals, our DFT code and VASP agreed within 0.05 eV on a centre and 1 point on a share nine times in ten, but another choice of orbitals often changes a share by 10 to 60% of itself, and typically moves a centre by 0.1 eV, or by 0.3 for an early metal's d and 0.7 for a metal's p."}, "notes": ["Our DFT code projects the states on free atoms' orbitals, made orthogonal by Löwdin's method, and our own script averages over energy, so counts and shares are approximate.", "A shell's centre is the mean energy of the middle 80% of its filled states, over all its element's atoms, and its marks are the means around their 10% and 90% points. Its count includes its share of the bonds, so a formally empty shell has one too.", "Energies are from the Fermi level, and states are counted down to −12 eV, or −17 for Ba 5p, In 5s and In 5p. A shell may have gaps between its marks, so its centre is a mean and needn't be a level. Weight in a distant band can pull a mark far out, and the centre too.", "Densities of states are of both spins, and are converged to about 5%, except beside narrow peaks and in dips. Those at the Fermi level are averaged over about 0.1 eV, so beside a steep edge they take in its tail.", "The rest of the states lies in shells that aren't named, such as most elements' outer s, or in no orbital, as between the atoms. Most metals' empty p shells aren't projected on, so their neighbours' counts and shares take in part of that weight.", "The empty d shell of Ba is projected on for the shares, and not for the counts.", "The d shell of Ba is wide enough to take in part of the neighbours' states, so its weight at the Fermi level can be too high.", "These states are calculated without spin–orbit coupling, which would split Ba 5p, In 5p and Pt 5d."], "structure": {"cell": {"a": 4.907, "c": 11.878}, "sites": [["Ba", "2g", 0, 0.5, 0.2365], ["Pt", "1a", 0, 0, 0], ["In", "1b", 0.5, 0.5, 0], ["In", "1c", 0.5, 0.5, 0.5], ["In", "1d", 0, 0, 0.5], ["In", "2g", 0, 0.5, 0.6417], ["In", "2g", 0, 0.5, 0.8842]], "relaxed_in": "r²SCAN", "starting_structure": "a calculated one from the Alexandria database"}, "values": {"filled_shells": {"Ba 5p": {"electrons_per_atom": 6.0, "centre_eV": -13.97, "lower_mark_eV": -14.1, "upper_mark_eV": -13.7}, "Pt 5d": {"electrons_per_atom": 9.2, "centre_eV": -2.55, "lower_mark_eV": -3.5, "upper_mark_eV": -1.4}, "In 5s": {"electrons_per_atom": 1.1, "centre_eV": -5.76, "lower_mark_eV": -8.4, "upper_mark_eV": -1.9}, "In 5p": {"electrons_per_atom": 2.3, "centre_eV": -2.86, "lower_mark_eV": -7.5, "upper_mark_eV": -0.5}}, "states_at_the_fermi_level_per_eV_per_atom": 0.44, "mean_states_per_eV_per_atom_in_ranges_from_the_fermi_level": {"−1.5 to 0 eV": 0.48, "−0.3 to 0 eV": 0.5, "0 to 0.3 eV": 0.36, "0 to 1.5 eV": 0.35}, "shares_at_the_fermi_level_percent": {"In 5p": 55, "Ba 5d": 21, "In 5s": 11, "Pt 5d": 7, "the rest": 6}, "states_at_the_fermi_level_per_eV_per_atom_of_its_element": {"Ba 5d": 0.46, "Pt 5d": 0.32, "In 5s": 0.067, "In 5p": 0.34}}, "ground_state": {"method": "r²SCAN", "program": "our DFT code", "energy_above_hull_meV_per_atom": 74, "magnetic_order": "none"}, "notes_on_the_results": {"notes": ["Within 1.5 eV of the Fermi level the density of states, per eV and atom and averaged over about 0.1 eV, is highest (0.69) at the lower end of that range. Within 1.5 eV of the Fermi level it is lowest (0.14) at +0.85 eV."]}, "run_times": {"this_property": ["Our DFT code, r²SCAN single point with density of states, 2 runs (10 atoms, 147 k-points, 1,176-point k-mesh for the density of states): 38 to 51 s each on 16 vCPUs (AMD EPYC).", "Of these, the runs added for the analysis of the shells (methods run: r²SCAN) used 10 vCPU-minutes.", "Of these, the runs added for the analysis of the Fermi level (methods run: r²SCAN) used 14 vCPU-minutes.", "A calculation may also rest on runs that weren't added for it."]}}